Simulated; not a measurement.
{"series": "CCH2CH2CH(O)CHC*, on the clean faces of conductors", "what_changes": "the face", "about": "These values are gathered from the members' own records, and the series may have further members that aren't given here. A pair of members is compared in the methods that have both. The methods disagree on it if two put it in opposite orders, each by more than any stated margin, and it's otherwise too close to tell if one is within that margin. Signs are counted likewise. A percentage is null where the mean size is within the margin. Agreement between methods doesn't show that they're right.", "quantities": [{"quantity": "the energy of 6 CH4(g) + H2O(g) → CCH2CH2CH(O)CHC* + 10 H2(g), in eV", "methods_and_checks": ["Plane-wave PAW DFT. rev-vdW-DF2 made the structures and vibrations, from starts that learned potentials proposed, and r²SCAN+rVV10, optB88-vdW and RPBE are single points on those structures. optB88-vdW is close kin to rev-vdW-DF2, so their agreement shows little, and RPBE has no dispersion, so it binds large fragments too weakly. A star marks what is adsorbed. Each fragment is alone in its cell on a clean face, where a film that grows is crowded and rough. Energies are electronic, with no zero-point energy unless they say so. Against 9 binding energies of H, O and small molecules on Ru, Rh and Ir, derived from measurements, the mean absolute error was 0.33 eV (29% of the mean size) in rev-vdW-DF2, 0.49 (43%) in r²SCAN+rVV10, 0.33 (29%) in optB88-vdW and 0.29 (25%) in RPBE. In rev-vdW-DF2, all of them were too strong. RPBE's error is mostly that of NH₃ and two alkanes, which it binds too weakly or not at all. In rev-vdW-DF2, 7 differences between them of over 0.2 eV (0.61 on average) were 25% off, and 100% had the right sign. So rev-vdW-DF2 missed our pass mark (0.2 eV and 25%, with differences under 50% off and 85% right in sign). Trends between faces are barely tested. No measured case had a halogen, a precursor or a large ligand, or was on Mo or a compound."], "members": [{"member": "Ru(0001)", "rev-vdW-DF2": 4.44, "r²SCAN+rVV10": 4.91, "optB88-vdW": 4.54, "RPBE": 7.15}, {"member": "W(110)", "rev-vdW-DF2": 2.98, "r²SCAN+rVV10": 3.29, "optB88-vdW": 3.08, "RPBE": 5.53}], "agreement": {"margin": 0.05, "all methods but RPBE": {"on_each_member's_sign": {"agree": 2, "disagree": 0}, "on_each_pair's_order": {"agree": 1, "disagree": 0}}, "all methods": {"on_each_member's_sign": {"agree": 2, "disagree": 0}, "on_each_pair's_order": {"agree": 1, "disagree": 0}}, "r²SCAN+rVV10 against rev-vdW-DF2": {"on_each_member's_sign": {"agree": 2, "disagree": 0}, "on_each_pair's_order": {"agree": 1, "disagree": 0}, "mean_difference": 0.39, "mean_absolute_difference_as_percent_of_the_mean_size": 10.5, "mean_absolute_difference_in_changes_between_members_as_percent_of_their_mean_size": 11.0}, "optB88-vdW against rev-vdW-DF2": {"on_each_member's_sign": {"agree": 2, "disagree": 0}, "on_each_pair's_order": {"agree": 1, "disagree": 0}, "mean_difference": 0.1, "mean_absolute_difference_as_percent_of_the_mean_size": 2.7, "mean_absolute_difference_in_changes_between_members_as_percent_of_their_mean_size": 0.0}, "RPBE against rev-vdW-DF2": {"on_each_member's_sign": {"agree": 2, "disagree": 0}, "on_each_pair's_order": {"agree": 1, "disagree": 0}, "mean_difference": 2.63, "mean_absolute_difference_as_percent_of_the_mean_size": 70.9, "mean_absolute_difference_in_changes_between_members_as_percent_of_their_mean_size": 11.0}}}]}